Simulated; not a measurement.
{"formula": "Ta3Nb4Co6", "space_group": "R-3m", "property": "Bader charges", "method": {"name": "r²SCAN, with Bader's analysis of the density", "program": "our DFT code", "known_error": "In our tests on over 100 crystals, our DFT code's and VASP's mean charges of an element differed by 0.01 e in the median, and by about 0.3 e at most, in perchlorates, where our DFT code's match a calculation with all the electrons."}, "notes": ["Sites are numbered by element in the order of the structure's list, and are given only where an element's atoms differ by 0.05 e or more.", "A range is over the atoms of one site, which the magnetic order or its distortion makes unlike.", "A Bader charge is not an oxidation state: in a salt it's usually smaller, and in an alloy it also counts how the atoms share the space.", "Our own script averages the atoms' charges, and gives any maximum of the density on a bond between two like atoms of a non-metal or metalloid to those atoms.", "Electrons between the atoms, as in an electride, count as an atom's unless the density has a maximum there.", "The values leave out spin–orbit coupling.", "The remaining notes are on the crystal's structure and ground state.", "r²SCAN puts the magnetic metals Cr, Fe and Co too low in energy beside many of their compounds, so one that has been made can seem unstable, most of all where that element is among its competing phases.", "r²SCAN can give a metal moments that are too large, or that the real one lacks, and can choose the wrong order."], "caution": "The crystal's structure or ground state is in some doubt; see the notes after the results.", "values": {"mean_charges_e": {"Ta": 0.55, "Nb": 0.73, "Co": -0.76}, "charges_of_unlike_sites_e": {"Ta1": 0.43, "Ta2": 0.62, "Co": {"from": -0.8, "to": -0.74}}, "mean_basin_volumes_Å3": {"Ta": 15.5, "Nb": 14.9, "Co": 13.3}}, "structure": {"cell": {"a": 4.945, "c": 26.369}, "sites": [["Ta", "3a", 0, 0, 0], ["Ta", "6c", 0, 0, 0.4496], ["Nb", "6c", 0, 0, 0.1656], ["Nb", "6c", 0, 0, 0.3457], ["Co", "18h", 0.1629, 0.8371, 0.7453]], "relaxed_in": "r²SCAN", "starting_structure": "a calculated one from the Open Quantum Materials Database"}, "ground_state": {"method": "r²SCAN", "program": "our DFT code", "energy_above_hull_meV_per_atom": 43, "magnetic_order": "antiferromagnetic"}, "notes_on_the_results": {"notes": ["The remaining notes are on the crystal's structure and ground state.", "Another structure of this formula, one from OQMD in space group R-3m too but with its atoms arranged differently, lies 9 meV per atom below the crystal.", "In its magnetic order, a distortion strains the crystal by up to 1.5% and shifts atoms by up to 0.01 Å, which is averaged out in the structure that is given."]}, "run_times": {"this_property": ["Our DFT code, r²SCAN single point with Bader charges (13 atoms, 512 k-points, spin-polarised): 4.1 min on 16 vCPUs (AMD EPYC)."]}}